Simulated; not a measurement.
{"formula": "PdSe2", "space_group": "Pbca", "property": "pair of antisites", "of": {"defect": "Pd and Se on each other's sites", "charge": 0}, "method": {"name": "r²SCAN+rVV10 supercell, relaxed in a fixed cell", "program": "dft", "known_error": "It wasn't checked against measurement; in seven tests a larger cell changed it by up to 0.34 eV, and may change it by more where the two atoms aren't neighbours or leave their sites."}, "notes": ["Two nearby atoms of unlike elements, from among Pd and Se, were exchanged in a supercell of 48 atoms that repeats every 11.3 Å, and all atoms were relaxed in the fixed cell.", "The remaining notes are on the crystal's structure and ground state.", "A real form can lie above another if it is made at high pressure or temperature. DFT can also misrank two forms, as r²SCAN puts rutile above anatase, and hcp Co above bcc."], "caution": "Some of these results are doubtful; see the notes after them.", "values": {"energy_to_exchange_two_nearby_atoms_eV": 2.46}, "structure": {"cell": {"a": 5.772, "b": 5.898, "c": 7.707}, "sites": [["Pd", "4a", 0, 0, 0], ["Se", "8c", 0.1116, 0.1186, 0.4063]], "relaxed_in": "r²SCAN+rVV10", "starting_structure": "a measured one from the Crystallography Open Database"}, "ground_state": {"method": "r²SCAN+rVV10", "program": "dft", "energy_above_hull_meV_per_atom": 9, "magnetic_order": "none"}, "notes_on_the_results": {"notes": ["The pair is Pd–Se (2.45 Å), whose exchange takes 2.46 eV.", "The mean distance to the atoms that were nearest to each site goes from 2.45 to 2.64 Å with Se on Pd's site and from 2.43 to 2.52 Å with Pd on Se's site. The distances that shorten by 0.4 Å or more, to under 3.6 Å, are 1 Pd–Pd from 3.27 to 2.78 Å, 1 Pd–Se from 3.76 to 3.34 Å and 1 Pd–Se from 4.02 to 3.38 Å. One Pd atom moves by 0.7 Å.", "A learned potential (PET-OMat) gave DFT its first guess, and found no other low minimum by pushing the atoms around this pair, leaving aside any in which it goes back. The relaxation kept any symmetry that the pair has, which may be all that stops its atoms from going back.", "The remaining notes are on the crystal's structure and ground state.", "The crystal lies 9 meV per atom above another structure of this formula, one built by analogy with a form of PtSe₂, in space group P-3m1.", "The ground state's bands, in r²SCAN+rVV10, touch or overlap only slightly, and that functional can close a real gap."]}, "run_times": {"this_property": ["The learned potential PET-OMat, relaxations of a supercell with an antisite pair (48 atoms, 1 defect position): 59 s on 16 vCPUs (AMD EPYC).", "r²SCAN+rVV10 relaxation in a fixed cell, 2 runs (48 atoms, 16 k-points): 11 min (4 steps) and 21 min (11 steps) on 16 vCPUs.", "r²SCAN+rVV10 single point, 4 runs: from 13 s (12 atoms, 500 k-points) to 7.8 min (48 atoms, 5×5×5 k-mesh) on 16 vCPUs (AMD EPYC), summing to 18 min.", "r²SCAN+rVV10 single point (12 atoms, 64 k-points): 16 s on 4 vCPUs (AMD EPYC).", "Together these used 14 vCPU-hours.", "Its runs, timed or not, include those on the perfect crystal."]}}